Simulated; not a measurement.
{"formula": "Au7Al", "space_group": "Fm-3m", "property": "optical response and colour of a metal", "method": {"name": "r²SCAN", "program": "dft", "known_error": "In our tests on 21 metals, its reflectance near 633 nm missed the measured one by 4 percentage points in the median, but by 19 to 28 in copper, TiN and AuAl₂, and in an earlier test by 38 in VN."}, "notes": ["The spectrum is that of independent particles, without local fields or spin–orbit coupling. The free electrons' damping isn't calculated, but taken as 0.1 eV. The transitions between bands are smeared by 0.1 eV, and their lifetimes, which would smooth peaks and dips, are left out.", "A reflectance is a flat surface's at normal incidence, and the colour is that of its mirror reflection in daylight. They and ε are means over polarisations. The film is free-standing and has that mean ε, and the sunlight is AM1.5G. The sphere is far smaller than the wavelength, and a value for a range is a mean over photon energy. The dip is the lowest clear local minimum from 390 to 750 nm, and its place is only rough.", "r²SCAN puts the filled d bands of Au too high, so any transitions from them begin too low, in a true metal by some tenths of an eV.", "The lowest plasmon is taken as the first energy at which ε₁ rises through zero with an ε₂ under 2, or under 5 if that zero is sharp."], "structure": {"cell": {"a": 8.199}, "sites": [["Au", "4a", 0, 0, 0], ["Au", "24d", 0, 0.25, 0.25], ["Al", "4b", 0.5, 0.5, 0.5]], "relaxed_in": "r²SCAN", "starting_structure": "a calculated one from the Alexandria database"}, "values": {"unscreened_plasma_energy_of_free_electrons_eV": 7.24, "lowest_plasmon_eV": null, "interband_onset_eV": null, "reflectance_percent": {"450 nm": 51, "550 nm": 57, "633 nm": 74, "650 nm": 76}, "permittivity_at_633_nm": {"ε1": -11, "ε2": 8.1}, "dip_in_reflectance": {"wavelength_nm": 480, "reflectance_percent": 48}, "interband_ε2": {"0.5 eV": 76, "0.75 eV": 51, "1 eV": 17, "1.25 eV": 11, "1.5 eV": 8.1, "2 eV": 7.3, "3 eV": 9.6, "5 eV": 4.8}, "plasmonic_quality_−ε1/ε2_at_633_nm": 1.4, "colour_CIELAB": {"L*": 82, "a*": 11, "b*": 10, "C*": 14}, "sunlight_absorbed_by_an_opaque_piece_percent": 25, "daylight_through_a_10_nm_film_percent": 44, "absorption_of_a_small_sphere_in_water_um2_per_um3": {"400 to 700 nm": 25, "700 to 1350 nm": 2.4}, "mean_interband_ε2_from_800_to_2500_nm": 29}, "ground_state": {"method": "r²SCAN", "program": "dft", "energy_above_hull_meV_per_atom": 52, "magnetic_order": "none"}, "notes_on_the_results": {"notes": ["The mean ε₁ first rises through zero at 4.83 eV, but with an ε₂ of 4.9 that is too damped to count as a plasmon. With such a loss a zero counts only if its width is under a fifth of its energy, and this one's width is more than that energy. The mean ε has no plasmon up to 23 eV.", "Up to 8 eV, the mean ε₂ of the transitions between bands has a local peak of 11 at 2.8 eV. It is already over 1 at 0.3 eV, the lowest energy that is looked at, so no onset is given.", "Between 0.5 and 5 eV, a small sphere of it in water absorbs with its most prominent peak at 2.28 eV, where its cross-section for each volume is 32 μm² per μm³ and ε is −4.8 + 7.4i. By 5 eV that cross-section has risen further, to 69. The sphere's plasmon needs ε₁ near −3.5 and a small ε₂."]}, "run_times": {"this_property": ["r²SCAN single point with independent-particle optics (8 atoms, 432 k-points, 111 bands, k·p interpolation between the k-points): 39 s on 4 vCPUs (AMD EPYC)."]}}